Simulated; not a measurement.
{"formula": "LaCrIrO6", "space_group": "P-31c", "property": "lattice thermal conductivity", "of": {"temperature_K": 600}, "method": {"name": "the phonons' Boltzmann equation with three-phonon, four-phonon and isotope scattering but none by spins, and wave-like tunnelling between branches, on forces from r²SCAN+U", "program": "The DFT code, phono3py 4.13 and FourPhonon 1.3, with our own scripts for the force constants", "known_error": "In our test of r²SCAN near 300 K on 44 crystals that are bonded in three dimensions, it lay typically 13% above single crystals' measured values and 50% above polycrystals', and one in ten was off by a factor of 2. None of those was a metal or a magnet, or held hydrogen."}, "notes": ["The crystal is taken as perfectly ordered, and any mixing of its elements on one kind of site, as in a solid solution, would usually lower the conductivity, and greatly if their masses differ widely.", "The conductivity is a mean over directions, for the perfect lattice as it is at 0 K, whether or not that survives to this temperature.", "The force constants were fitted to the forces in 78 randomly displaced supercells, with Born charges found by perturbation theory with PBEsol+U, on the crystal as relaxed in that, with a U of 2.8 eV on Cr and 2.5 eV on Ir.", "The forces are those of the antiferromagnetic state that was calculated, at 0 K. Heat that the spins carry is left out, and so is their scattering of phonons. That scattering would lower the lattice's part, above all where the spins are disordered. In our test at 300 K, MnF₂, MnO and MnTe, and NiO and Fe₂O₃ with a U, came out at 0.7 to 1.4 times their measured conductivities, but Cr₂O₃ at 3.4 times.", "The strongest bonds set the cubic forces' share, which says little of a loosely held atom.", "The carriers' medians are weighted by the heat that each mode carries, and that of the free path needn't be the product of the other two. These medians follow whichever modes still carry the heat, so more scattering can raise them.", "Branches are counted from the lowest at each wavevector.", "The phonons' mesh has 405 wavevectors, and a listed mode's share of the heat is that of all its equivalent wavevectors together. The modes nearest Γ also stand for the longer waves that the mesh misses, so their shares, and those of the lowest frequencies, depend on the mesh.", "Tunnelling between branches is in the conductivity, and is left out of the shares of the heat and of the medians.", "The heat capacity and the diffusivity too are the vibrations' alone.", "Wavevectors q are in the reciprocal axes of the conventional cell.", "The values leave out spin–orbit coupling.", "The remaining notes are on the crystal's structure and ground state.", "The magnetic orders were compared without spin–orbit coupling, which is strong on Ir, and can change which is lowest.", "r²SCAN+U can choose the wrong magnetic order, or give one to a crystal that really has none."], "caution": "Some of these results are doubtful; see the notes after them.", "structure": {"cell": {"a": 5.145, "c": 10.314}, "sites": [["La", "2b", 0, 0, 0], ["Cr", "2c", "1/3", "2/3", 0.25], ["Ir", "2d", "2/3", "1/3", 0.25], ["O", "12i", 0.0024, 0.3732, 0.6466]], "relaxed_in": "r²SCAN+U (U = 1 eV on Cr)", "starting_structure": "a calculated one from the Open Quantum Materials Database"}, "values": {"conductivity_W_per_m_K": 2.4, "conductivity_by_axis_W_per_m_K": {"a": 2.5, "b": 2.5, "c": 2.1}, "isotopically_pure_conductivity_W_per_m_K": 2.4, "conductivity_in_100_nm_grains_W_per_m_K": 2.1, "conductivity_by_axis_within_one_100_nm_grain_W_per_m_K": {"a": 2.2, "b": 2.2, "c": 1.8}, "frequency_below_which_heat_is_carried_in_100_nm_grains_cm-1": {"50%": 69, "90%": 281}, "percent_of_heat_by_the_lowest_three_branches_in_100_nm_grains": 51, "lattice_thermal_diffusivity_mm2_per_s": 0.8, "isochoric_heat_capacity_MJ_per_m3_K": 2.93, "heat_carriers": {"median_free_path_nm": 6.9, "median_speed_km_per_s": 2.4, "median_lifetime_ps": 3.1, "percent_of_heat_capacity_that_carries_half_the_heat": 2.0}, "frequency_below_which_heat_is_carried_cm-1": {"50%": 63, "90%": 260}, "percent_of_heat_by_frequency_cm-1": {"0 to 50": 34, "50 to 100": 40, "100 to 150": 8, "150 to 200": 4, "200 to 250": 4, "250 to 300": 3, "300 to 350": 3, "over 350": 4}, "percent_of_heat_by_branch": {"1": 14, "2": 18, "3": 23, "4": 8, "5": 6, "6": 3, "7 to 54": 27}, "modes_that_carry_the_most_heat": [{"branch": 3, "at": "q = (1/9, 0, 0)", "equivalent_wavevectors": 6, "frequency_cm-1": 49, "speed_km_per_s": 5.7, "lifetime_ps": 10, "percent_of_heat": 8.4}, {"branch": 3, "at": "q = (1/9, 0, 1/5)", "equivalent_wavevectors": 12, "frequency_cm-1": 58, "speed_km_per_s": 5.0, "lifetime_ps": 3.7, "percent_of_heat": 3.8}, {"branch": 1, "at": "q = (1/9, 0, 1/5)", "equivalent_wavevectors": 12, "frequency_cm-1": 27, "speed_km_per_s": 2.7, "lifetime_ps": 13, "percent_of_heat": 3.8}, {"branch": 3, "at": "q = (0, 0, 1/5)", "equivalent_wavevectors": 2, "frequency_cm-1": 32, "speed_km_per_s": 4.8, "lifetime_ps": 21, "percent_of_heat": 3.3}, {"branch": 2, "at": "q = (1/9, 0, 1/5)", "equivalent_wavevectors": 12, "frequency_cm-1": 28, "speed_km_per_s": 3.0, "lifetime_ps": 8.8, "percent_of_heat": 3.3}, {"branch": 2, "at": "q = (1/9, 0, 0)", "equivalent_wavevectors": 6, "frequency_cm-1": 27, "speed_km_per_s": 3.2, "lifetime_ps": 8.6, "percent_of_heat": 2.3}, {"branch": 5, "at": "q = (1/9, 0, 2/5)", "equivalent_wavevectors": 12, "frequency_cm-1": 74, "speed_km_per_s": 3.9, "lifetime_ps": 3.4, "percent_of_heat": 1.7}, {"branch": 2, "at": "q = (1/9, 0, 2/5)", "equivalent_wavevectors": 12, "frequency_cm-1": 45, "speed_km_per_s": 3.1, "lifetime_ps": 5.0, "percent_of_heat": 1.5}], "heat_capacity_weighted_anharmonic_linewidth_percent_of_frequency": 3.0, "cubic_forces_at_classical_thermal_displacements_percent_of_harmonic": 23, "four_phonon_percent_of_heat_carrying_phonons_scattering": 11, "tunnelling_percent_of_conductivity": 16}, "ground_state": {"method": "r²SCAN+U", "program": "dft", "energy_above_hull_meV_per_atom": 58, "magnetic_order": "antiferromagnetic"}, "notes_on_the_results": {"notes": ["The conductivity would be 12% higher without four-phonon scattering, and unchanged in the relaxation-time approximation.", "Our own correction for the longest sound waves, which phono3py's mesh samples poorly, gives 9% of the conductivity.", "The grains' walls are taken to scatter every phonon. The conductivity in grains includes 0.39 W/(m K) of tunnelling, which was calculated again with the walls' scattering added to the modes' widths. The values by axis within one grain include tunnelling.", "Tunnelling isn't calculated again for the mean values without four-phonon scattering and with one isotope of each element, but is held at 0.39 W/(m K).", "By the fitted force constants, the lowest optical mode at Γ is 73 cm⁻¹, moving the atoms mostly perpendicular to c, with 59% of its kinetic energy on Ir, 27% on O and 14% on Cr; and the lowest mode of the waves that double the cell, at M, is 23 cm⁻¹, moving the atoms mostly perpendicular to c, with 52% of its kinetic energy on La, 24% on Ir and 17% on O. Under 40 cm⁻¹ the fit can be off by tens of cm⁻¹, and can hide a weak instability. A mode can be low because its atoms are heavy, so these shares needn't show which atom is held most loosely.", "A separate calculation of its harmonic spectrum, by frozen waves, found no imaginary mode at its own wavevectors.", "The remaining notes are on the crystal's structure and ground state.", "The crystal has moments on Ir, which has no U, and in our tests on such compounds the gap in r²SCAN+U was typically a third of HSE06's."]}, "run_times": {"this_property": ["Drawing of randomly displaced supercells: 2 s on 4 vCPUs (AMD EPYC).", "r²SCAN+U single point, 82 runs (spin-polarised): from 16 s (54 atoms, 16 k-points) to 2.5 min (90 atoms, 2×2×2 k-mesh) on 16 vCPUs, summing to 65 min.", "PBEsol+U single point, 13 runs (18 atoms, spin-polarised): from 8 s (32 k-points, light settings) to 43 s (48 k-points) on 4 vCPUs (Intel Xeon), summing to 5.2 min.", "PBEsol+U search for the lowest filling of the orbitals, 2 runs (18 atoms, 12 k-points, spin-polarised, light settings): 9 to 35 s each on 4 vCPUs (Intel Xeon).", "PBEsol+U relaxation (18 atoms, 108 k-points, spin-polarised, 6 steps): 29 s on 16 vCPUs (Intel Xeon).", "PBEsol+U single point with band energies, 3 runs (18 atoms, 256 k-points, spin-polarised): from 11 s (bands at 18 k-points) to 39 s (bands at 73 k-points) on 16 vCPUs (Intel Xeon), summing to 78 s.", "PBEsol+U DFPT permittivity and Born charges with their ground state (18 atoms, 256 k-points, further k-points of its own for the field's response, spin-polarised): 45 s on 16 vCPUs (AMD EPYC).", "phono3py and FourPhonon, phonon Boltzmann transport with three-phonon scattering and randomly sampled four-phonon processes, after a fit of force constants to given forces (18 atoms, 405 three-phonon q-points): 3.9 min on 16 vCPUs (AMD EPYC).", "Together these used 20 vCPU-hours."]}}